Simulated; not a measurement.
{"formula": "Ba2MnSe3", "space_group": "Cmcm", "property": "effective masses", "method": {"name": "r²SCAN+rVV10 without spin–orbit coupling or phonons, as the bare bands' conductivity masses, averaged over each edge's carriers at 300 K", "program": "The DFT code and BoltzTraP2 26.3.1", "known_error": "We have no test on magnets or on bands as narrow as its holes', whose masses depend strongly on the functional, and whose real carriers often hop as small polarons."}, "notes": ["A carrier's mass is the harmonic mean over directions.", "The distance to the next band is the least at one k-point, among the states within 0.1 eV of the edge.", "The masses are averaged over magnetic domains.", "The moments are held in their order, which a real crystal may have lost at 300 K. Another order, even of nearly the same energy, can halve or double a heavy mass.", "The remaining notes are on the crystal's structure and ground state.", "Without a U, the gap in r²SCAN+rVV10 of a compound with moments on an open d shell can be several times too narrow.", "r²SCAN+rVV10 can choose the wrong magnetic order, or give one to a crystal that really has none."], "values": {"electron_mass_mₑ": 0.58, "electron_masses_by_direction_mₑ": {"along a": 0.41, "along b": 0.7, "along c": 0.74}, "electron_density_of_states_mass_mₑ": 0.58, "effective_density_of_conduction_states_at_300_K_per_cm3": 1.1e+19, "distance_to_the_next_conduction_band_of_its_spin_eV": 0.33, "hole_mass_mₑ": 3.8, "hole_masses_by_direction_mₑ": {"along c": 1.9, "along b": 5.0, "along a": 15}, "hole_density_of_states_mass_mₑ": 5.6, "effective_density_of_valence_states_at_300_K_per_cm3": 3.3e+20, "distance_to_the_next_valence_band_of_its_spin_eV": 0.0}, "structure": {"cell": {"a": 4.423, "b": 13.909, "c": 12.553}, "sites": [["Ba", "4a", 0, 0, 0], ["Ba", "4c", 0, 0.2519, 0.25], ["Mn", "4c", 0, 0.5361, 0.25], ["Se", "4c", 0, 0.9346, 0.25], ["Se", "8f", 0, 0.3535, 0.5933]], "relaxed_in": "r²SCAN+rVV10", "starting_structure": "a calculated one from the Open Quantum Materials Database"}, "ground_state": {"method": "r²SCAN+rVV10", "program": "dft", "energy_above_hull_meV_per_atom": 79, "magnetic_order": "antiferromagnetic"}, "notes_on_the_results": {"notes": ["The magnetic cell is twice as large as the crystal's primitive cell. That folds the bands, so the next band can be the same one, brought from another wavevector.", "The remaining notes are on the crystal's structure and ground state.", "The crystal lies 79 meV per atom above another structure of this formula, a measured one (COD 4344296) in space group Pnma."]}, "run_times": {"this_property": ["r²SCAN+rVV10 single point with band energies, 6 runs (24 atoms, 48 k-points, spin-polarised): from 30 s (bands at 1 k-point) to 4.9 min (bands at 320 k-points) on 16 vCPUs (AMD EPYC), summing to 17 min.", "BoltzTraP2, band interpolation and Boltzmann transport (24 atoms, 16 bands, 471 irreducible k-points): 4 s on 4 vCPUs (AMD EPYC).", "Together these used 4.5 vCPU-hours."]}}